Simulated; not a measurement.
{"formula": "AgMnIn4S8", "space_group": "R3m", "property": "lattice thermal conductivity", "of": {"temperature_K": 300}, "method": {"name": "the phonons' Boltzmann equation with three-phonon, four-phonon and isotope scattering but none by electrons or spins, and wave-like tunnelling between branches, on forces from r²SCAN", "program": "The DFT code, phono3py 4.13 and FourPhonon 1.3, with our own scripts for the force constants", "known_error": "In our test on six metals, against the lattice's part in published calculations that have the electrons' scattering, three came within 15% and three were about 2 to 4 times too high, and four carbides and nitrides that we checked for their high values were 4 to 9 times too high."}, "notes": ["The crystal is taken as perfectly ordered, and any mixing of its elements on one kind of site, as in a solid solution, would usually lower the conductivity, and greatly if their masses differ widely.", "The conductivity is a mean over directions, for the perfect lattice as it is at 0 K, whether or not that survives to this temperature.", "The force constants were fitted to the forces in 100 randomly displaced supercells, without the long-range forces of Born charges, which need a gap.", "The forces are those of the ferromagnetic state that was calculated, at 0 K. Heat that the spins carry is left out, and so is their scattering of phonons. That scattering would lower the lattice's part, above all where the spins are disordered.", "In r²SCAN the crystal has no gap, or one of under 0.1 eV. Heat that electrons carry, which is most of a good metal's, is left out, and so is their scattering of phonons. In our test, InAs, InSb and black phosphorus, whose calculated gaps are under 0.1 eV, came within 13% of their measured conductivities. Cu, TiC and θ-TaN came within 15% of the lattice's part in published calculations that have that scattering, but W was 4 times as high. Al was about 2 to 3.5 times as high as published even without it. TiN, HfN, TaC and NbC, which were checked for their high values, were 4 to 9 times as high as published lattice parts.", "The strongest bonds set the cubic forces' share, which says little of a loosely held atom.", "The carriers' medians are weighted by the heat that each mode carries, and that of the free path needn't be the product of the other two. These medians follow whichever modes still carry the heat, so more scattering can raise them.", "Branches are counted from the lowest at each wavevector.", "The phonons' mesh has 729 wavevectors, and a listed mode's share of the heat is that of all its equivalent wavevectors together. The modes nearest Γ also stand for the longer waves that the mesh misses, so their shares, and those of the lowest frequencies, depend on the mesh.", "Tunnelling between branches is in the conductivity, and is left out of the shares of the heat and of the medians.", "An element's sites are numbered in the order in which the structure lists them.", "The heat capacity and the diffusivity too are the vibrations' alone.", "The supercells' electrons are smeared by 0.2 eV, which weakens any anomaly that comes from the Fermi surface.", "Wavevectors q are in the reciprocal axes of the conventional cell.", "The remaining notes are on the crystal's structure and ground state.", "Without a U, r²SCAN can turn an insulating sulfide or selenide with moments into a metal, as r²SCAN did GaV₄S₈ in our tests, though most such metals had no gap in HSE06 either.", "r²SCAN can give a metal moments that are too large, or that the real one lacks, and can choose the wrong order."], "caution": "The crystal's structure or ground state is in some doubt; see the notes after the results.", "structure": {"cell": {"a": 7.628, "c": 18.514}, "sites": [["Ag", "3a", 0, 0, 0], ["Mn", "3a", 0, 0, 0.3742], ["In", "3a", 0, 0, 0.7569], ["In", "9b", 0.16, 0.84, 0.2146], ["S", "3a", 0, 0, 0.1364], ["S", "3a", 0, 0, 0.6211], ["S", "9b", 0.1517, 0.8483, 0.4628], ["S", "9b", 0.1815, 0.8185, 0.9656]], "relaxed_in": "r²SCAN", "starting_structure": "a calculated one from the Alexandria database"}, "values": {"conductivity_W_per_m_K": 2.3, "conductivity_by_axis_W_per_m_K": {"a": 2.3, "b": 2.3, "c": 2.1}, "isotopically_pure_conductivity_W_per_m_K": 2.3, "conductivity_in_100_nm_grains_W_per_m_K": 1.4, "conductivity_by_axis_within_one_100_nm_grain_W_per_m_K": {"a": 1.4, "b": 1.4, "c": 1.3}, "frequency_below_which_heat_is_carried_in_100_nm_grains_cm-1": {"50%": 38, "90%": 122}, "percent_of_heat_by_the_lowest_three_branches_in_100_nm_grains": 65, "lattice_thermal_diffusivity_mm2_per_s": 1.3, "isochoric_heat_capacity_MJ_per_m3_K": 1.72, "heat_carriers": {"median_free_path_nm": 63, "median_speed_km_per_s": 2.3, "median_lifetime_ps": 23, "percent_of_heat_capacity_that_carries_half_the_heat": 0.25}, "frequency_below_which_heat_is_carried_cm-1": {"50%": 28, "90%": 99}, "percent_of_heat_by_frequency_cm-1": {"0 to 20": 14, "20 to 40": 59, "40 to 60": 11, "60 to 80": 3, "80 to 100": 4, "100 to 120": 4, "120 to 140": 1, "over 140": 5}, "percent_of_heat_by_branch": {"1": 20, "2": 35, "3": 24, "4": 4, "5": 0, "6": 1, "7 to 42": 15}, "modes_that_carry_the_most_heat": [{"branch": 3, "at": "q = (1/9, 0, 0)", "equivalent_wavevectors": 6, "frequency_cm-1": 28, "speed_km_per_s": 4.9, "lifetime_ps": 59, "percent_of_heat": 13.0}, {"branch": 2, "at": "q = (1/9, 0, 0)", "equivalent_wavevectors": 6, "frequency_cm-1": 13, "speed_km_per_s": 2.5, "lifetime_ps": 140, "percent_of_heat": 7.9}, {"branch": 2, "at": "q = (1/9, 0, 1/3)", "equivalent_wavevectors": 6, "frequency_cm-1": 21, "speed_km_per_s": 2.6, "lifetime_ps": 85, "percent_of_heat": 5.2}, {"branch": 2, "at": "q = (0, 1/9, 1/3)", "equivalent_wavevectors": 6, "frequency_cm-1": 21, "speed_km_per_s": 2.8, "lifetime_ps": 64, "percent_of_heat": 4.2}, {"branch": 3, "at": "q = (0, 0, 1/3)", "equivalent_wavevectors": 2, "frequency_cm-1": 29, "speed_km_per_s": 4.7, "lifetime_ps": 47, "percent_of_heat": 3.9}, {"branch": 1, "at": "q = (0, 1/9, 1/3)", "equivalent_wavevectors": 6, "frequency_cm-1": 21, "speed_km_per_s": 2.3, "lifetime_ps": 70, "percent_of_heat": 3.3}, {"branch": 3, "at": "q = (1/9, 0, 1/3)", "equivalent_wavevectors": 6, "frequency_cm-1": 38, "speed_km_per_s": 4.2, "lifetime_ps": 19, "percent_of_heat": 3.0}, {"branch": 1, "at": "q = (1/9, 0, 0)", "equivalent_wavevectors": 6, "frequency_cm-1": 10, "speed_km_per_s": 2.1, "lifetime_ps": 75, "percent_of_heat": 2.9}], "heat_capacity_weighted_anharmonic_linewidth_percent_of_frequency": 3.4, "cubic_forces_at_classical_thermal_displacements_percent_of_harmonic": 21, "four_phonon_percent_of_heat_carrying_phonons_scattering": 11, "tunnelling_percent_of_conductivity": 11}, "ground_state": {"method": "r²SCAN", "program": "dft", "energy_above_hull_meV_per_atom": 23, "magnetic_order": "ferromagnetic"}, "notes_on_the_results": {"notes": ["The conductivity would be 12% higher without four-phonon scattering, and unchanged in the relaxation-time approximation.", "Our own correction for the longest sound waves, which phono3py's mesh samples poorly, gives 17% of the conductivity.", "The grains' walls are taken to scatter every phonon. The conductivity in grains includes 0.23 W/(m K) of tunnelling, which was calculated again with the walls' scattering added to the modes' widths. The values by axis within one grain include tunnelling.", "Tunnelling isn't calculated again for the mean values without four-phonon scattering and with one isotope of each element, but is held at 0.24 W/(m K).", "By the fitted force constants, the lowest optical mode at Γ is 50 cm⁻¹, moving the atoms mostly perpendicular to c, with 87% of its kinetic energy on In (87% on In2) and 13% on S (11% on S4); and the lowest mode of the waves that double the cell, at q = (0, 0, 3/2), is 30 cm⁻¹, moving the atoms mostly perpendicular to c, with 57% of its kinetic energy on In (51% on In2), 21% on S and 21% on Ag. Under 40 cm⁻¹ the fit can be off by tens of cm⁻¹, and can hide a weak instability. A mode can be low because its atoms are heavy, so these shares needn't show which atom is held most loosely.", "A separate calculation of its harmonic spectrum, by frozen waves, found no imaginary mode at its own wavevectors.", "The remaining notes are on the crystal's structure and ground state.", "The Mn ions lie on a symmetry axis and, by a rough count from the net moment, may have their d level partly filled. Uniform strains that split it led to no clearly lower state, but no run started from a Jahn–Teller distortion that alternates from ion to ion. So r²SCAN could have missed a gap that needs such a distortion, or an order of the orbitals or charges."]}, "run_times": {"this_property": ["Drawing of randomly displaced supercells: 1 s on 4 vCPUs (AMD EPYC).", "r²SCAN single point, 104 runs (spin-polarised): from 32 s (56 atoms, 16 k-points) to 2.6 min (70 atoms, 40 k-points) on 16 vCPUs (AMD EPYC), summing to 1.8 h.", "phono3py and FourPhonon, phonon Boltzmann transport with three-phonon scattering and randomly sampled four-phonon processes, after a fit of force constants to given forces (14 atoms, 729 three-phonon q-points): 6.4 min on 16 vCPUs (AMD EPYC).", "Together these used 31 vCPU-hours."]}}